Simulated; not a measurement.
{"formula": "La3Ga5SnO14", "space_group": "P321", "property": "spin–orbit splittings at the band edges", "method": {"name": "r²SCAN with spin–orbit coupling", "program": "dft", "known_error": "In our tests on 11 semiconductors with no atom heavier than tellurium, r²SCAN's split-off energies were typically 5% under the measured ones (in Carrier and Wei, arXiv:cond-mat/0403409), while its gaps are usually too narrow, and its spin splittings have had only one test against measurement (Sakano et al., arXiv:1205.3005)."}, "notes": ["The bands, and so the gap, were made self-consistent with spin–orbit coupling, with no atom moved.", "Coordinates of k are in the reciprocal axes of the conventional cell.", "The remaining notes are on the crystal's structure and ground state.", "The gap in r²SCAN is typically 20 to 30% too narrow, by our tests."], "values": {"r²SCAN_gap_without_the_coupling_eV": 4.12, "r²SCAN_gap_with_the_coupling_eV": 4.11, "valence_top_at": "near k = (0, 0, 0.42)", "conduction_bottom_at": "Γ", "valence_spin_splitting_meV": 18, "valence_spin_splitting_coefficient_α_eV_Å": 0.09, "conduction_spin_splitting_meV": 0, "conduction_spin_splitting_coefficient_α_eV_Å": "under 0.05"}, "measured": ["Measured: band gap 4.6 eV (UV-vis absorption edge).", "Measured: band gap 4.6 eV (langasite family)."], "structure": {"cell": {"a": 8.281, "c": 5.167}, "sites": [["La", "3e", 0.4279, 0, 0], ["Ga", "2d", "1/3", "2/3", 0.4697], ["Ga", "3f", 0.7558, 0, 0.5], ["Sn", "1a", 0, 0, 0], ["O", "2d", "1/3", "2/3", 0.8191], ["O", "6g", 0.0828, 0.2266, 0.7585], ["O", "6g", 0.147, 0.6886, 0.3049]], "relaxed_in": "r²SCAN", "starting_structure": "a measured one from the Crystallography Open Database"}, "ground_state": {"method": "r²SCAN", "program": "dft", "energy_above_hull_meV_per_atom": 0, "magnetic_order": "none"}, "notes_on_the_results": {"notes": ["Without the coupling, neither edge is a threefold level that lies clear of the other bands, so no split-off energy is given.", "Spins at the valence edge: the band's two branches lie 18 meV apart. The edge lies 0.101 Å⁻¹ from A, where time reversal makes them meet, and 4.4 meV higher than the band there. Near A they part by 2αk, with a linear coefficient α of 0.09 eV Å along [0 0 1] and next to nothing across it. The spins keep mostly to one axis, along [0 0 1]. Their component along it makes up 100% of their squared length, with each direction of k weighted by its splitting squared. By the same measure, Rashba's pattern makes up 0%.", "Spins at the conduction edge: the band's two branches lie within 1 meV of each other. Near Γ they have no splitting that is linear in k, or one with a coefficient under 0.05 eV Å."]}, "run_times": {"this_property": ["r²SCAN+SOC single point with band energies (23 atoms, 36 k-points, with a search for the band edges over many further k-points): 72 s on 16 vCPUs (AMD EPYC)."]}}